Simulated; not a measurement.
{"formula": "PtCu2Zn", "space_group": "P4/mmm", "property": "plasma frequency and Fermi velocity", "method": {"name": "r²SCAN", "program": "The DFT code and BoltzTraP2 26.3.1", "known_error": "In our tests on 28 metals, its plasma frequencies missed the measured ones by 13% in the median and were mostly too high, most of all in the magnets Fe and FeSn, at 1.7 and 2.6 times the measured."}, "notes": ["BoltzTraP2 interpolated the bands from 880 irreducible k-points. The sums over the Fermi surface are at 300 K, without spin–orbit coupling. The plasma frequency is Drude's, unscreened. All electrons are taken to have one mean free path λ, which isn't calculated. Correlations that make electrons heavier are left out."], "values": {"plasma_frequency_eV": 6.64, "rms_fermi_velocity_1e5_m_per_s": 10.7, "resistivity_times_mean_free_path_1e-16_ohm_m2": 12.4, "lowest_plasma_frequency_eV": 4.89, "highest_plasma_frequency_eV": 7.36, "resistivity_times_mean_free_path_along_best_axis_1e-16_ohm_m2": 10.4, "resistivity_times_mean_free_path_along_worst_axis_1e-16_ohm_m2": 20.5}, "structure": {"cell": {"a": 3.691, "c": 3.78}, "sites": [["Pt", "1a", 0, 0, 0], ["Cu", "2e", 0, 0.5, 0.5], ["Zn", "1c", 0.5, 0.5, 0]], "relaxed_in": "r²SCAN", "starting_structure": "a calculated one from the Open Quantum Materials Database"}, "ground_state": {"method": "r²SCAN", "program": "dft", "energy_above_hull_meV_per_atom": 0, "magnetic_order": "none"}, "notes_on_the_results": {"notes": ["The plasma frequency is 7.36 eV in the ab plane and 4.89 along c, with a root mean square of 6.64. On their own k-mesh, these sums have 0.19 states per eV and atom at the Fermi level.", "The resistivity times λ is 10.4 × 10⁻¹⁶ Ω m² in the ab plane and 20.5 along c, with a harmonic mean of 12.4."]}, "run_times": {"this_property": ["r²SCAN single point with band energies, 5 runs (4 atoms, 864 k-points): from 11 s (bands at 144 k-points) to 22 s (bands at 880 k-points) on 4 vCPUs (AMD EPYC), summing to 70 s.", "BoltzTraP2, band interpolation and Boltzmann transport, 3 runs (4 atoms, 3 bands): from 9 s (144 irreducible k-points) to 12 s (880 irreducible k-points) on 4 vCPUs (AMD EPYC), summing to 31 s.", "Together these used 6.7 vCPU-minutes."]}}